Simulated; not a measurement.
{"formula": "CaV3O(PO4)3", "space_group": "P2_1", "property": "band gap and magnetic moments under pressure", "method": {"name": "r²SCAN+U (U = 1 eV on V), from cells of slightly less and more volume with the shape and atoms relaxed, at 0 K", "program": "dft", "known_error": "In our tests of r²SCAN on nine mostly stiff crystals without moments, the gap's dE/d ln V was on average 1.0 eV from the measured one and its dE/dP 7 meV per GPa, though a soft crystal's error per GPa can be many times that, and those tests say nothing of a magnet's slopes."}, "notes": ["The remaining notes are on the crystal's structure and ground state.", "In our tests on oxides, the gap in r²SCAN with a U missed measured ones by 0.5 eV on average, and was about as often too wide as too narrow.", "r²SCAN+U can choose the wrong magnetic order, or give one to a crystal that really has none.", "With a U, an order of the d orbitals can distort a crystal far more than it really does."], "caution": "Some of these results are doubtful; see the notes after them.", "values": {"gap_slope_with_pressure_meV_per_GPa": 5.4, "gap_slope_with_log_volume_eV": -0.51, "least_direct_gap_slope_with_log_volume_eV": -0.52, "log_moment_slope_with_log_volume": 0.1, "hydrostatic_bulk_modulus_GPa": 94.6}, "structure": {"cell": {"a": 7.452, "b": 6.424, "c": 10.202, "beta": 99.99}, "sites": [["Ca", "2a", 0.1623, 0, 0.1985], ["V", "2a", 0.1486, 0.0022, 0.7984], ["V", "2a", 0.2777, 0.4955, 0.4377], ["V", "2a", 0.4993, 0.2526, 0.0001], ["P", "2a", 0.1815, 0.5033, 0.1113], ["P", "2a", 0.2377, 0.5054, 0.7639], ["P", "2a", 0.2855, 0.999, 0.5109], ["O", "2a", 0.0122, 0.0032, 0.9677], ["O", "2a", 0.1198, 0.6886, 0.7927], ["O", "2a", 0.1221, 0.3165, 0.7856], ["O", "2a", 0.1394, 0.5053, 0.255], ["O", "2a", 0.1514, 0.9951, 0.6081], ["O", "2a", 0.249, 0.1887, 0.4163], ["O", "2a", 0.2572, 0.8143, 0.414], ["O", "2a", 0.2878, 0.5173, 0.6256], ["O", "2a", 0.289, 0.304, 0.0945], ["O", "2a", 0.2897, 0.7014, 0.0933], ["O", "2a", 0.3763, 0.0027, 0.9085], ["O", "2a", 0.4189, 0.5024, 0.867], ["O", "2a", 0.4795, 0.0093, 0.5921]], "relaxed_in": "r²SCAN+U (U = 1 eV on V)", "starting_structure": "a calculated one from the Materials Project"}, "ground_state": {"method": "r²SCAN+U", "program": "dft", "energy_above_hull_meV_per_atom": 16, "band_gap_eV": 0.86, "magnetic_order": "ferromagnetic", "kind_of_order_is_decided_in_this_method": false}, "notes_on_the_results": {"notes": ["With 2% less and more volume (steps of 0.02 in ln V), and the shape and atoms relaxed, in the same magnetic order, the pressure changes by +1.91 and −1.87 GPa, which is a bulk modulus of 94.6 GPa. Each 1% of volume changes a by 0.62%, b by 0.19% and c by 0.19%, and the angles too.", "The r²SCAN+U gap changes by +12 meV when squeezed and by −9 meV when stretched, so dE/d ln V is −0.51 eV and dE/dP is 5.4 meV per GPa.", "The gap stays direct, so the least direct gap has nearly the same slope.", "The integral of the spin density's size, which is 0.32 μB per atom, changes by −0.18% when squeezed and by +0.21% when stretched, so d ln m/d ln V is 0.10. The net moment doesn't change.", "Its elastic constants didn't settle whether the structure is mechanically stable, and these results are for it with its symmetry kept.", "A slope of under 1 eV in the volume is within the method's error, so even its sign is unsure.", "The remaining notes are on the crystal's structure and ground state.", "The crystal's relaxation began in space group P2_1/m with 40 atoms in the primitive cell, and didn't keep that symmetry.", "The magnetic order is undecided, since the lowest states are too close to rank with confidence."]}, "run_times": {"this_property": ["r²SCAN+U relaxation in a fixed cell, 9 runs (40 atoms, 80 k-points, spin-polarised): from 62 s (1 step) to 5.0 min (4 steps) on 16 vCPUs, summing to 32 min.", "r²SCAN+U single point with band energies, 3 runs (40 atoms, 80 k-points, bands at 38 k-points, spin-polarised): 68 to 89 s each on 16 vCPUs (AMD EPYC), summing to 3.9 min.", "Together these used 9.6 vCPU-hours."]}}